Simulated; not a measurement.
{"material": "amorphous SiO₂/largely crystalline HfO₂ with an oxide layer of 75% Sm and 25% Ta", "family": "dipole layers between amorphous silica and largely crystalline hafnia", "design": {"dopant": "Sm", "codopant": "Ta", "share": 25}, "added_cations_1e14_per_cm2": {"Sm": 5.44, "Ta": 1.81}, "method": "Learned potentials made this structure. NEP89 quenched the two films, and PET-MAD relaxed them, and then, with every mass set to 25 u, melted the middle of the stack at 5000 K, held it at 3200 K for 4.5 ps, cooled it to 1400 K in 9 ps and then to 100 K, and relaxed it. r²SCAN in our DFT code at 500 eV (PAW, Γ point, dipole correction) then relaxed it for up to 12 steps, towards 0.12 eV/Å. Atoms tagged 0 stayed where the potentials put them, and those tagged 2 moved as one body. The undoped stacks' and crystalline oxides' values were calculated beforehand in our DFT code, with the same PAW files. A threshold shift is the vacuum step of a blank, which is the same stack with a layer of HfO₂, less this stack's. The learned potential is poor for open 4f shells, so it melted Y in place of Sm, and only the DFT relaxation tells the two apart. There Sm is trivalent, with its 4f electrons held in the core, so their levels are left out of the gap.", "check_against_measurements": "This method missed its check: for six elements, differences between mean shifts were 0.32 V off, where 0.25 was allowed and predicting no change gives 0.44. That supports a large change's direction, and not its size. The other quantities are unchecked. No measured shift was compared for Sm.", "limits": "There is no silicon channel, gate metal or fixed charge, and the layer was put at the interface by hand. The potentials have no explicit long-range electrostatics. PET-MAD's energies favour large dipoles more than r²SCAN's do, so it probably exaggerates differences between layers. The slab's free faces can set its gap. The melt's height is fixed by an assumed volume for each oxide, which the added thickness mostly repeats.", "note": "This is one small glass. Its step scatters from glass to glass by 0.6 to 1.2 V, depending on the layer, so only the mean of many is a prediction. A state's shares are as our DFT code divides it among the atoms, and another division would give other shares.", "caution": "Some of these results are doubtful; see the notes after them.", "zero_of_the_shifts": "The blank only adds HfO₂ to HfO₂, which should shift nothing, yet its vacuum step lies 0.26 ± 0.05 V from that of the stack with no layer, for an unknown cause. So the zero of these shifts is unsure by about that much, and those from the blank were mostly more negative than the measured ones.", "threshold_shift_of_all_cells_V": {"mean": -0.351, "standard_error": 0.07, "cells": 128, "mean_from_the_stack_with_no_layer": -0.087}, "r2SCAN": {"vacuum_step_hafnia_less_silica_eV": -0.444, "slab_gap_eV": 3.644, "highest_filled_state_shares": {"O": 0.94, "Si": 0.01, "Hf": 0.02, "Sm": 0.04, "Ta": 0.0}, "lowest_empty_state_shares": {"O": 0.58, "Si": 0.11, "Hf": 0.03, "Sm": 0.06, "Ta": 0.21}, "threshold_shift_V": -0.323, "largest_force_left_eV_per_angstrom": 0.078, "dopants": {"Sm": {"effective_coordination_number": 5.25, "oxygen_bond_angstrom": 2.323, "share_of_its_oxygens_on_Si": 0.34, "share_of_its_oxygens_on_Hf": 0.55}, "Ta": {"effective_coordination_number": 4.99, "oxygen_bond_angstrom": 1.935, "share_of_its_oxygens_on_Si": 0.2, "share_of_its_oxygens_on_Hf": 0.5}}, "Si_O_Si_bridges": 43, "oxygens_on_one_Si": 10, "O_O_bonds": 0}, "structure_from_the_learned_potentials": {"cell_angstrom": [10.5, 10.5, 30.0], "elements": "O Si Si O O Si Si O O Si O O O O O O Si Si O O O O O Si O O O O O Si O O Si Si Si O O O O O Si O Si O O Si O Si O O O O O O Si Si Si O Si O Si O O O O O Si Si Si O O O O O Hf O O O O O Hf O Hf O Hf O O O O Hf O O O O O Hf O Hf Hf O Hf O O Hf Hf O O O O Hf O O Hf O O Hf Hf O Hf Hf O Hf Hf O O O Hf O O O O Hf O Hf O O Hf Hf O O O O O O Sm O O O O O O O O Sm O Sm O Sm O Sm Sm O Ta Ta O O", "tags": "1000100101101101111100110000111110100111001011001001100111001011001001112222122121212212112222211222212112121122122112121111112121122112221111111111111111111111111111", "positions_angstrom": [[1.861, 2.896, 11.237], [0.858, 0.258, 6.796], [0.683, 7.931, 6.448], [0.767, 7.976, 8.078], [8.386, 3.417, 14.066], [5.648, 7.048, 6.702], [1.409, 3.101, 6.861], [4.047, 6.406, 12.603], [6.904, 7.275, 5.65], [6.271, 0.393, 14.934], [10.272, 9.558, 12.286], [8.52, 2.298, 8.323], [2.374, 2.642, 14.064], [5.119, 0.165, 11.446], [2.857, 6.079, 8.168], [6.671, 1.497, 16.106], [2.438, 6.288, 12.266], [4.922, 1.552, 10.589], [8.696, 7.533, 11.51], [1.755, 9.053, 10.553], [10.346, 3.455, 6.603], [1.143, 9.414, 5.914], [4.925, 2.779, 11.593], [9.16, 9.024, 11.195], [4.306, 6.373, 6.046], [8.108, 4.556, 7.102], [7.948, 8.412, 7.735], [8.141, 2.042, 5.85], [7.866, 9.972, 11.615], [7.496, 2.496, 9.618], [8.974, 4.996, 12.034], [2.221, 6.175, 10.668], [5.271, 6.78, 11.615], [8.178, 8.204, 6.114], [6.269, 9.586, 11.254], [1.36, 10.481, 8.319], [1.685, 6.778, 5.92], [3.535, 1.542, 9.735], [6.421, 9.179, 9.717], [1.579, 7.582, 12.744], [8.206, 0.493, 6.404], [6.148, 6.028, 7.851], [9.565, 4.471, 13.483], [6.993, 0.261, 7.499], [1.931, 4.957, 12.966], [1.403, 9.113, 12.168], [1.627, 2.932, 8.448], [8.802, 3.104, 6.927], [9.838, 9.31, 9.766], [5.395, 8.51, 7.432], [6.852, 3.969, 9.353], [8.104, 2.379, 11.117], [4.706, 6.57, 10.108], [9.749, 0.4, 6.918], [2.838, 5.842, 6.574], [2.593, 2.866, 9.777], [8.146, 6.054, 11.172], [6.596, 5.801, 11.787], [6.639, 9.308, 8.167], [1.596, 1.596, 6.228], [1.7, 3.336, 12.822], [2.412, 4.269, 6.288], [5.812, 8.245, 12.012], [6.193, 1.521, 9.569], [9.667, 7.594, 5.924], [8.064, 9.692, 5.409], [3.381, 5.738, 9.626], [0.899, 9.18, 9.169], [7.376, 5.182, 8.419], [8.252, 5.994, 9.549], [0.047, 3.198, 13.014], [3.584, 4.153, 9.674], [4.604, 6.596, 22.78], [4.274, 8.345, 24.591], [3.125, 10.095, 24.165], [7.083, 4.846, 24.544], [6.091, 2.962, 18.781], [9.527, 8.348, 24.588], [7.126, 10.099, 22.585], [8.428, 1.131, 20.449], [0.462, 1.346, 23.058], [1.04, 4.863, 20.747], [5.718, 4.845, 23.066], [0.6, 8.345, 20.911], [3.128, 3.095, 24.162], [1.831, 4.851, 24.541], [5.78, 10.266, 18.925], [7.131, 6.59, 22.583], [7.46, 3.842, 16.658], [7.194, 10.024, 20.344], [4.602, 3.096, 22.772], [4.6, 10.098, 22.78], [9.853, 6.599, 22.775], [1.829, 1.346, 24.531], [9.526, 4.851, 24.591], [1.971, 10.107, 20.355], [1.089, 2.797, 18.74], [8.382, 6.596, 24.168], [5.716, 1.348, 23.069], [9.524, 1.341, 24.586], [8.38, 3.097, 24.173], [3.231, 10.219, 18.744], [1.876, 3.1, 22.578], [2.05, 3.007, 20.522], [7.347, 6.767, 20.446], [7.132, 3.096, 22.586], [3.16, 1.262, 20.698], [9.852, 3.1, 22.782], [0.66, 1.411, 20.962], [9.995, 1.531, 19.224], [9.846, 10.096, 22.77], [7.085, 8.345, 24.536], [7.286, 2.912, 20.414], [1.876, 10.093, 22.578], [1.88, 6.595, 22.578], [2.748, 10.178, 15.023], [8.694, 9.88, 16.566], [4.271, 1.35, 24.59], [9.833, 8.27, 19.12], [3.128, 6.595, 24.166], [2.407, 8.359, 15.574], [5.003, 4.975, 19.099], [4.509, 1.335, 19.157], [6.346, 4.823, 20.811], [8.941, 1.247, 17.5], [8.184, 9.433, 18.463], [0.467, 4.85, 23.064], [4.083, 2.169, 17.255], [1.833, 8.348, 24.535], [6.803, 1.16, 13.555], [0.337, 10.148, 19.051], [8.38, 10.095, 24.167], [7.082, 1.35, 24.546], [1.938, 6.787, 20.451], [9.009, 3.399, 19.5], [4.273, 4.841, 24.585], [0.466, 8.349, 23.06], [5.714, 8.347, 23.066], [6.112, 6.709, 18.9], [5.936, 8.365, 20.914], [1.479, 5.102, 16.832], [5.92, 1.367, 20.914], [3.553, 6.266, 19.426], [8.485, 8.451, 20.715], [0.886, 6.878, 15.844], [10.212, 3.352, 16.475], [8.915, 6.36, 19.267], [9.893, 8.33, 16.796], [7.155, 9.578, 15.35], [5.21, 3.52, 14.782], [9.199, 0.895, 15.006], [4.707, 0.079, 14.939], [1.669, 0.813, 16.105], [4.558, 8.387, 19.073], [3.11, 8.46, 20.668], [8.938, 1.277, 12.876], [10.067, 5.627, 14.418], [10.469, 4.848, 18.477], [3.763, 3.511, 19.76], [6.302, 3.364, 12.992], [2.011, 2.922, 16.296], [2.16, 10.149, 13.071], [5.579, 3.229, 16.563], [8.671, 2.531, 16.03], [0.902, 6.963, 18.729], [4.833, 4.843, 17.152]]}, "structure_after_r2SCAN": {"cell_angstrom": [10.5, 10.5, 30.0], "elements": "O Si Si O O Si Si O O Si O O O O O O Si Si O O O O O Si O O O O O Si O O Si Si Si O O O O O Si O Si O O Si O Si O O O O O O Si Si Si O Si O Si O O O O O Si Si Si O O O O O Hf O O O O O Hf O Hf O Hf O O O O Hf O O O O O Hf O Hf Hf O Hf O O Hf Hf O O O O Hf O O Hf O O Hf Hf O Hf Hf O Hf Hf O O O Hf O O O O Hf O Hf O O Hf Hf O O O O O O Sm O O O O O O O O Sm O Sm O Sm O Sm Sm O Ta Ta O O", "tags": "1000100101101101111100110000111110100111001011001001100111001011001001112222122121212212112222211222212112121122122112121111112121122112221111111111111111111111111111", "positions_angstrom": [[1.938, 2.976, 11.147], [0.858, 0.258, 6.796], [0.683, 7.931, 6.448], [0.767, 7.976, 8.078], [8.583, 3.583, 13.99], [5.648, 7.048, 6.702], [1.409, 3.101, 6.861], [4.21, 6.401, 12.579], [6.904, 7.275, 5.65], [6.415, 0.691, 14.914], [10.36, 9.465, 12.295], [8.52, 2.298, 8.323], [2.619, 2.492, 13.859], [5.164, 0.161, 11.46], [2.857, 6.079, 8.168], [6.878, 1.856, 16.001], [2.6, 6.28, 12.294], [4.95, 1.544, 10.603], [8.773, 7.531, 11.45], [1.788, 8.967, 10.507], [10.346, 3.455, 6.603], [1.143, 9.414, 5.914], [4.913, 2.779, 11.588], [9.222, 9.029, 11.202], [4.306, 6.373, 6.046], [8.108, 4.556, 7.102], [7.948, 8.412, 7.735], [8.141, 2.042, 5.85], [7.937, 9.978, 11.614], [7.519, 2.509, 9.62], [9.12, 4.983, 11.868], [2.317, 6.108, 10.709], [5.383, 6.806, 11.556], [8.178, 8.204, 6.114], [6.343, 9.615, 11.258], [1.36, 10.481, 8.319], [1.685, 6.778, 5.92], [3.591, 1.534, 9.692], [6.452, 9.198, 9.717], [1.798, 7.623, 12.772], [8.206, 0.493, 6.404], [6.148, 6.028, 7.851], [9.746, 4.596, 13.354], [6.993, 0.261, 7.499], [2.193, 4.932, 13.038], [1.511, 9.126, 12.128], [1.627, 2.932, 8.448], [8.802, 3.104, 6.927], [9.86, 9.381, 9.768], [5.395, 8.51, 7.432], [6.852, 3.969, 9.353], [8.171, 2.448, 11.082], [4.76, 6.596, 10.07], [9.749, 0.4, 6.918], [2.838, 5.842, 6.574], [2.678, 2.878, 9.709], [8.259, 6.06, 11.081], [6.711, 5.828, 11.676], [6.639, 9.308, 8.167], [1.596, 1.596, 6.228], [1.892, 3.338, 12.745], [2.412, 4.269, 6.288], [5.915, 8.254, 11.996], [6.236, 1.516, 9.598], [9.667, 7.594, 5.924], [8.064, 9.692, 5.409], [3.444, 5.732, 9.606], [0.899, 9.18, 9.169], [7.376, 5.182, 8.419], [8.319, 6.003, 9.464], [0.25, 3.305, 12.986], [3.69, 4.148, 9.563], [4.843, 7.084, 22.695], [4.513, 8.834, 24.506], [3.364, 10.584, 24.08], [7.321, 5.334, 24.46], [6.358, 3.442, 18.693], [9.766, 8.837, 24.503], [7.364, 10.588, 22.5], [8.664, 1.597, 20.366], [0.7, 1.834, 22.974], [1.284, 5.336, 20.657], [5.957, 5.334, 22.981], [0.848, 8.82, 20.844], [3.367, 3.584, 24.078], [2.069, 5.34, 24.456], [6.033, 10.788, 18.841], [7.37, 7.078, 22.498], [7.732, 4.202, 16.545], [7.426, 10.494, 20.286], [4.84, 3.584, 22.687], [4.839, 10.587, 22.695], [10.091, 7.088, 22.69], [2.068, 1.834, 24.446], [9.765, 5.34, 24.506], [2.207, 10.594, 20.283], [1.339, 3.249, 18.636], [8.62, 7.085, 24.083], [5.955, 1.837, 22.985], [9.763, 1.83, 24.502], [8.618, 3.586, 24.088], [3.438, 10.774, 18.678], [2.115, 3.588, 22.494], [2.285, 3.486, 20.436], [7.558, 7.255, 20.371], [7.37, 3.585, 22.502], [3.394, 1.75, 20.677], [10.091, 3.588, 22.698], [0.889, 1.907, 20.867], [10.233, 1.984, 19.142], [10.084, 10.585, 22.685], [7.324, 8.834, 24.452], [7.532, 3.381, 20.341], [2.115, 10.582, 22.493], [2.119, 7.084, 22.493], [2.851, 10.759, 14.78], [8.827, 10.223, 16.543], [4.509, 1.839, 24.506], [10.072, 8.734, 19.105], [3.367, 7.084, 24.081], [2.52, 8.935, 15.322], [5.261, 5.43, 18.998], [4.742, 1.826, 19.134], [6.574, 5.3, 20.725], [9.136, 1.618, 17.457], [8.379, 9.834, 18.452], [0.706, 5.339, 22.979], [4.37, 2.573, 17.198], [2.072, 8.836, 24.45], [6.971, 1.317, 13.483], [0.563, 10.607, 18.983], [8.618, 10.584, 24.082], [7.321, 1.839, 24.461], [2.19, 7.257, 20.368], [9.231, 3.839, 19.398], [4.511, 5.33, 24.501], [0.704, 8.838, 22.975], [5.953, 8.836, 22.982], [6.379, 7.138, 18.777], [6.166, 8.839, 20.802], [1.685, 5.589, 16.626], [6.161, 1.86, 20.843], [3.797, 6.685, 19.358], [8.726, 8.923, 20.695], [1.037, 7.353, 15.568], [10.456, 3.696, 16.321], [9.144, 6.844, 19.234], [10.041, 8.706, 16.728], [7.249, 9.864, 15.382], [5.334, 3.838, 14.734], [9.382, 1.128, 14.998], [4.838, 0.469, 14.896], [1.82, 1.235, 16.06], [4.78, 8.869, 18.85], [3.347, 8.937, 20.534], [9.16, 1.348, 12.829], [10.229, 5.847, 14.155], [10.672, 5.336, 18.346], [4.001, 3.952, 19.634], [6.426, 3.525, 12.891], [2.323, 3.354, 16.237], [2.206, 10.336, 12.832], [5.84, 3.626, 16.502], [8.912, 2.845, 15.968], [1.156, 7.456, 18.664], [5.082, 5.252, 17.044]]}, "notes_on_the_results": {"known_limit": "Where our DFT code holds a lanthanide's 4f shell in the core, it uses pslibrary's PAW files with an added f projector. That projector was set by agreement with VASP, so a repeat in VASP isn't wholly independent. "}, "run_times": ["melt and quench of 2 cells with the learned potential PET-MAD, 64 runs (166 atoms): 3,091 to 5,809 s each on 4 vCPUs (AMD EPYC, Intel Xeon).", "r²SCAN relaxation in our DFT code, 128 runs (166 atoms): 147 to 1,119 s each on 16 vCPUs (AMD EPYC, Intel Xeon).", "HSE06 single point in our DFT code, 4 runs (166 atoms): 480 to 665 s each on 16 vCPUs (AMD EPYC)."]}